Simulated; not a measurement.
{"formula": "WOF4", "space_group": "P-1", "property": "relaxed structure and ground state", "method": {"name": "LAK", "program": "VASP 6.6.1", "in_general": "The crystal is relaxed with density functional theory in VASP, a plane-wave PAW code, using LAK, a meta-GGA functional, with spin. DFT starts from a learned potential's guess (PET-MAD or PET-OMat) where that lies near the starting structure, and from the starting structure too where the guess goes far. A few collinear magnetic orders are tried wherever a moment survives, and the relaxation keeps the starting symmetry unless such an order lowers it. All this is at 0 K, for perfectly ordered crystals, without zero-point energy, spin–orbit coupling, a Hubbard U or long-range dispersion forces. VASP gives the energies, forces and stresses, and our own optimiser moves the atoms and the cell, with the stress corrected for the finite cutoff.", "caveats": ["The real crystal has rings of four W joined through F, with O and F mixed on outer sites. This is an ordered model of it, in P-1."]}, "structure": {"cell": {"a": 4.91, "b": 8.507, "c": 8.524, "alpha": 112.75, "beta": 94.41, "gamma": 94.56}, "sites": [["W", "2i", 0.0211, 0.1976, 0.2741], ["W", "2i", 0.2751, 0.7186, 0.2433], ["O", "2i", 0.1344, 0.1715, 0.0863], ["O", "2i", 0.3826, 0.5292, 0.2176], ["F", "2i", 0.0912, 0.3489, 0.8515], ["F", "2i", 0.115, 0.5937, 0.6691], ["F", "2i", 0.1302, 0.7747, 0.4615], ["F", "2i", 0.1158, 0.9867, 0.2902], ["F", "2i", 0.3339, 0.3043, 0.4272], ["F", "2i", 0.3348, 0.9133, 0.7939], ["F", "2i", 0.36, 0.7405, 0.0454], ["F", "2i", 0.4207, 0.1286, 0.6324]], "relaxed_in": "LAK", "starting_structure": "a guess, made by exchanging O and F in an entry of the Crystallography Open Database", "before_relaxation": {"space_group": "P-1", "cell": {"a": 5.15, "b": 8.676, "c": 8.676, "alpha": 112.42, "beta": 93, "gamma": 93}, "sites": [["W", "2i", 0, 0.2059, 0.2941], ["W", "2i", 0.2649, 0.7368, 0.2368], ["O", "2i", 0.1081, 0.1684, 0.1078], ["O", "2i", 0.3448, 0.5554, 0.228], ["F", "2i", 0.0782, 0.3331, 0.8331], ["F", "2i", 0.1081, 0.6078, 0.6684], ["F", "2i", 0.1285, 0.7816, 0.4734], ["F", "2i", 0.1285, 0.9734, 0.2816], ["F", "2i", 0.3103, 0.2844, 0.4224], ["F", "2i", 0.3103, 0.9224, 0.7844], ["F", "2i", 0.3448, 0.728, 0.0554], ["F", "2i", 0.4419, 0.1355, 0.6355]]}}, "values": {"volume_Å3_per_atom": 13.54, "density_g_per_cm3": 5.64, "formation_energy_eV_per_atom": -2.897, "band_gap_eV": 4.97, "least_direct_gap_eV": 4.97, "magnetic_order": "none"}, "notes_on_the_results": {"notes": ["Relaxed WOF₄: space group P-1, 24 atoms in the primitive cell, 13.54 Å³ per atom, 5.64 g/cm³", "Neighbours: W1 and W2 have 1 O at 1.67 Å and 5 F (4 at 1.84 to 1.94 and 1 at 2.36 to 2.37 Å) [WOF₅ octahedron, uneven bonds, angles 78 to 102°]. O1 and O2 have 1 W at 1.67 Å. F1, F2, F5, F6, F7 and F8 have 1 W at 1.84 to 1.86 Å. F3 and F4 have 2 W (1 at 1.94 and 1 at 2.36 to 2.37 Å) (165 to 171° apart).", "The strongest bonds, judged by their lengths, form separate W₄O₄F₁₆ groups, and the shortest contact between those is F–F at 2.69 Å.", "DFT ends in this structure both from the starting structure and from a learned potential's guess.", "Formation energy: −2.897 eV per atom, from bcc W (space group Im-3m), O₂ molecules and F₂ molecules.", "Magnetism: no moments survive from a start with parallel spins.", "Band gap (LAK): 4.97 eV, direct, at a point near k = (0.43, −0.52, 0.36). The valence bands are as high at the zone-boundary point k = (0.5, −0.5, 0.5), to within 0.01 eV. Here k is in the reciprocal axes of the conventional cell."]}, "run_times": {"this_calculation": ["The learned potential PET-MAD, first guess at the structure, which DFT may not use (24 atoms): 15 s on 4 vCPUs (AMD EPYC).", "VASP, LAK single point, 2 runs (24 atoms, 16 k-points, spin-polarised, light settings): 6.2 to 39 min each on 16 vCPUs.", "The learned potential PET-OMat, finite-difference Hessian to precondition DFT's relaxation, 4 runs (24 atoms): 11 to 14 s each on 4 vCPUs (AMD EPYC), summing to 50 s.", "VASP, LAK relaxation, 3 runs (24 atoms): from 5.6 min (12 k-points, 3 steps) to 20 min (12 k-points, 18 steps) on 16 vCPUs, summing to 40 min.", "VASP, LAK relaxation (24 atoms, 72 k-points, 4 steps): 8.9 min on 32 vCPUs (Intel Xeon).", "VASP, LAK single point with band energies (24 atoms, 36 k-points, bands at 205 k-points): 46 min on 16 vCPUs (AMD EPYC).", "Together these used 40 vCPU-hours."]}}